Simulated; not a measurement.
{"formula": "SrCo12B6", "space_group": "R-3m", "property": "Bader charges", "method": {"name": "r²SCAN, with Bader's analysis of the density", "program": "our DFT code", "known_error": "In our tests on over 100 crystals, our DFT code's and VASP's mean charges of an element differed by 0.01 e in the median, and by about 0.3 e at most, in perchlorates, where our DFT code's match a calculation with all the electrons."}, "notes": ["Sites are numbered by element in the order of the structure's list, and are given only where an element's atoms differ by 0.05 e or more.", "A Bader charge is not an oxidation state: in a salt it's usually smaller, and in an alloy it also counts how the atoms share the space.", "Our own script averages the atoms' charges, and gives any maximum of the density on a bond between two like atoms of a non-metal or metalloid to those atoms.", "Electrons between the atoms, as in an electride, count as an atom's unless the density has a maximum there.", "The remaining notes are on the crystal's structure and ground state.", "r²SCAN puts the magnetic metals Cr, Fe and Co too low in energy beside many of their compounds, so one that has been made can seem unstable, most of all where that element is among its competing phases.", "r²SCAN can give a metal moments that are too large, or that the real one lacks, and can choose the wrong order."], "structure": {"cell": {"a": 9.418, "c": 7.434}, "sites": [["Sr", "3a", 0, 0, 0], ["Co", "18g", 0.3669, 0, 0.5], ["Co", "18h", 0.0924, 0.9076, 0.3722], ["B", "18h", 0.1471, 0.8529, 0.6234]], "relaxed_in": "r²SCAN", "starting_structure": "a calculated one from the Alexandria database"}, "values": {"mean_charges_e": {"Sr": 1.38, "Co": 0.08, "B": -0.39}, "charges_of_unlike_sites_e": {"Co1": 0.02, "Co2": 0.14}, "mean_basin_volumes_Å3": {"Sr": 16.0, "Co": 10.5, "B": 8.1}}, "ground_state": {"method": "r²SCAN", "program": "our DFT code", "energy_above_hull_meV_per_atom": 22, "magnetic_order": "ferromagnetic"}, "run_times": {"this_property": ["Our DFT code, r²SCAN single point with Bader charges (19 atoms, 1,024 k-points, spin-polarised): 95 s on 16 vCPUs (AMD EPYC)."]}}